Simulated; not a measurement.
{"formula": "CeHf3O8", "space_group": "P1", "property": "second-order optical susceptibility", "method": {"name": "r²SCAN perturbation theory to third order, for the electrons at low frequency with the ions held", "program": "The DFT code, with our own scripts for the figures over directions", "known_error": "In our tests on 17 crystals with gaps over 1.5 eV in r²SCAN, a main entry was typically 15% from the one measured with infrared light and at worst 3 times it, in NaNO₂, and small entries were far rougher."}, "notes": ["The response has local fields but no excitons, and keeps r²SCAN's own gap, which is about 2.2 eV on its k-mesh, though a mesh can miss the band edges.", "d is half of χ⁽²⁾, in Voigt's notation with x along a and y in the plane of a and b. Symmetry, and Kleinman's at low frequency, gives the entries that aren't listed, and all change sign in the inverted crystal.", "A powder's d is Kurtz and Perry's root mean square over orientations, which ignores phase matching. The largest d is a size, without its sign.", "Miller's ratio is the powder's d over the cube of the mean linear susceptibility.", "The values leave out spin–orbit coupling.", "The remaining notes are on the crystal's structure and ground state.", "The gap in r²SCAN is typically 20 to 30% too narrow, by our tests.", "With spin–orbit coupling a gap in r²SCAN is usually too narrow, so it needn't be nearer the real one than the gap without."], "caution": "Some of these results are doubtful; see the notes after them.", "values": {"powder_d_pm_per_V": 7.36, "largest_d_with_pump_and_harmonic_polarised_alike_pm_per_V": 13.0, "light_polarised_for_that_d": "at θ = 69° from z and φ = −161° from x", "d_pm_per_V": {"d22": -11.3, "d11": 8.12, "d23": 5.44, "d31": -4.53, "d16": 4.04, "d13": -1.39, "d14": -1.24, "d12": 0.8, "d33": -0.74, "d32": 0.1}, "refractive_indices_for_light_polarised": {"at θ = 75° from z and φ = −115° from x": 2.291, "at θ = 18° from z and φ = 98° from x": 2.308, "at θ = 80° from z and φ = −23° from x": 2.344}, "miller_ratio_pm_per_V": 0.089}, "structure": {"cell": {"a": 5.154, "b": 5.175, "c": 5.311, "alpha": 91.42, "beta": 90.39, "gamma": 91.58}, "sites": [["Ce", "1a", 0, 0, 0], ["Hf", "1a", 0.0246, 0.5139, 0.4563], ["Hf", "1a", 0.4815, 0.5132, 0.9538], ["Hf", "1a", 0.4838, 0.0194, 0.513], ["O", "1a", 0.2192, 0.2694, 0.705], ["O", "1a", 0.244, 0.7559, 0.74], ["O", "1a", 0.2951, 0.7592, 0.2535], ["O", "1a", 0.2996, 0.2706, 0.2233], ["O", "1a", 0.6626, 0.1782, 0.8456], ["O", "1a", 0.7218, 0.6904, 0.6495], ["O", "1a", 0.8116, 0.6293, 0.1434], ["O", "1a", 0.8166, 0.1615, 0.365]], "relaxed_in": "r²SCAN", "starting_structure": "an ordered model of a disordered alloy, made by putting other elements into a structure from the Materials Project or the Crystallography Open Database and relaxing it with the learned potential PET-OMat"}, "ground_state": {"method": "r²SCAN", "program": "dft", "energy_above_hull_meV_per_atom": 56, "magnetic_order": "none"}, "notes_on_the_results": {"notes": ["The k-points, the basis and the real-space grids leave an error of up to about 5% of the largest entry of χ⁽²⁾. That is the program's own bound, whose part from the k-points was 2 to 25 times the true error in our tests."]}, "run_times": {"this_property": ["r²SCAN DFPT Raman tensors and χ⁽²⁾ with their ground state (12 atoms, 5×5×5 k-mesh, 6×6×6 k-mesh for the field's response in a reduced basis): 36 min on 16 vCPUs (AMD EPYC)."]}}